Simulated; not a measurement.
{"formula": "TiTaNb", "space_group": "Fmm2", "property": "electric field gradients and quadrupole couplings", "method": {"name": "r²SCAN", "program": "dft", "known_error": "In our tests on 74 crystals, none a known magnet or with a U, 83 quadrupole couplings lay typically 10% from the measured ones, but small ones can be far off, and in four salts with nearly degenerate d orbitals Fe's Mössbauer splittings were mostly 1.6 to 3 times too large."}, "notes": ["The gradients are for atoms at rest. Vzz is the tensor's principal value of largest size. A coupling is the size of eQVzz/h, for the isotope's tabulated quadrupole moment Q (Stone, IAEA, INDC(NDS)-0833, 2021).", "Spin–orbit coupling is left out, which can move the gradients at and beside Ta. In our tests it moved some heavy elements' by next to nothing, and Bi's in Bi₂Se₃ by over half.", "The gradients are those of the magnetic state, whose order, uneven filling of the orbitals or slight distortion can give a site a gradient or an asymmetry that the structure's symmetry forbids. Where it makes a site's atoms differ, the largest is given. An NQR line leaves out the hyperfine field of that order, which would split it."], "caution": "Some of these results are doubtful; see the notes after them.", "values": {"sites": {"Ti": {"Vzz_1e21_V_per_m2": 1.74, "asymmetry": 0.87, "isotope": "49Ti", "quadrupole_coupling_size_MHz": 10.4, "highest_NQR_line_MHz": 2.05}, "Ta": {"Vzz_1e21_V_per_m2": -4.93, "asymmetry": 0.45, "isotope": "181Ta", "quadrupole_coupling_size_MHz": 378, "highest_NQR_line_MHz": 79.4}, "Nb": {"Vzz_1e21_V_per_m2": 3.26, "asymmetry": 0.44, "Vzz_axis": "towards a neighbouring Nb", "isotope": "93Nb", "quadrupole_coupling_size_MHz": 25.2, "highest_NQR_line_MHz": 4.13}}}, "structure": {"cell": {"a": 3.319, "b": 4.557, "c": 14.109}, "sites": [["Ti", "4a", 0, 0, 0], ["Ta", "4a", 0, 0, 0.3348], ["Nb", "4a", 0, 0, 0.6676]], "relaxed_in": "r²SCAN", "starting_structure": "a calculated one, made by putting other elements into a structure from the Materials Project or the Crystallography Open Database and relaxing it with the learned potential PET-OMat"}, "ground_state": {"method": "r²SCAN", "program": "dft", "energy_above_hull_meV_per_atom": 46, "magnetic_order": "antiferromagnetic"}, "notes_on_the_results": {"notes": ["By Löwdin's projections, Nb's d orbitals hold 4.47 electrons, and dxy + dx²−y² − (dxz + dyz)/2 − dz² is −0.05, with z along the axis of Vzz. These counts move charge from anions to cations, so they compare only between sites with like neighbours, and to about 0.03 electron. A positive imbalance makes Vzz more positive, but uneven p orbitals, which aren't counted, often outweigh it.", "At Ti and Ta, a coarser mesh of k-points may change the gradient by up to a quarter, or by 0.04 × 10²¹ V/m² where it is small.", "Where the asymmetry is near 1, Vzz's sign and axis say little.", "The remaining notes are on the crystal's structure and ground state.", "Another structure of this formula, one from Alexandria in space group P3m1, lies 9 meV per atom below the crystal.", "DFT often gives a metal weak moments that the real one lacks, so this one's may not be real.", "In its magnetic order, a distortion strains the crystal by up to 1.7%, which is averaged out in the structure that is given."]}, "run_times": {"this_property": ["r²SCAN single point with electric field gradients, 2 runs (6 atoms, spin-polarised): 3.0 min (1,840 k-points) and 6.0 min (3,900 k-points) on 16 vCPUs (AMD EPYC).", "r²SCAN single point (6 atoms, 2,304 k-points, spin-polarised): 5.1 min on 16 vCPUs (AMD EPYC).", "Together these used 3.8 vCPU-hours."]}}